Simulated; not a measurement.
{"formula": "C14H26Mo2N3NaO17", "space_group": "P1", "property": "Bader charges", "method": {"name": "r²SCAN+U+rVV10 (U = 2.7 eV on Mo), with Bader's analysis of the density", "program": "our DFT code", "known_error": "In our tests on over 100 crystals, our DFT code's and VASP's mean charges of an element differed by 0.01 e in the median, and by about 0.3 e at most, in perchlorates, where our DFT code's match a calculation with all the electrons."}, "notes": ["Sites are numbered by element in the order of the structure's list, and are given only where an element's atoms differ by 0.05 e or more.", "A Bader charge is not an oxidation state: in a salt it's usually smaller, and in an alloy it also counts how the atoms share the space.", "Our own script averages the atoms' charges, and gives any maximum of the density on a bond between two like atoms of a non-metal or metalloid to those atoms.", "The remaining notes are on the crystal's structure and ground state.", "A U works against bonds between atoms of Mo or W, and favours moments in their place. There are such bonds in this crystal, whose energy above the hull may therefore be much too high, unless the competing phases have them too.", "r²SCAN+U+rVV10 can choose the wrong magnetic order, or give one to a crystal that really has none."], "caution": "The crystal's structure or ground state is in some doubt; see the notes after the results.", "structure": {"cell": {"a": 7.416, "b": 7.636, "c": 10.782, "alpha": 71.83, "beta": 75.94, "gamma": 83.44}, "sites": [["Na", "1a", -0.0007, -0.0076, -0.0061], ["Mo", "1a", 0.7781, 0.5606, 0.2988], ["Mo", "1a", 0.8659, 0.6212, 0.4974], ["C", "1a", 0.3604, 0.5538, 0.2917], ["C", "1a", 0.3701, 0.9873, 0.1167], ["C", "1a", 0.4186, 0.3523, 0.3298], ["C", "1a", 0.4736, 0.283, 0.5516], ["C", "1a", 0.4871, 0.8615, 0.2073], ["C", "1a", 0.4959, 0.5402, 0.715], ["C", "1a", 0.5552, 0.6432, 0.0681], ["C", "1a", 0.5665, 0.7237, 0.7057], ["C", "1a", 0.5909, 0.2527, 0.6544], ["C", "1a", 0.6733, 0.1456, 0.3872], ["C", "1a", 0.713, 0.7557, 0.9712], ["C", "1a", 0.7517, 0.3472, 0.789], ["C", "1a", 0.7969, 0.1899, 0.2476], ["C", "1a", 0.9602, 0.3618, 0.7468], ["O", "1a", 0.021, 0.7917, 0.423], ["O", "1a", 0.0271, 0.4707, 0.6311], ["O", "1a", 0.0573, 0.2754, 0.8266], ["O", "1a", 0.0783, 0.0647, 0.5397], ["O", "1a", 0.1014, 0.8749, 0.7959], ["O", "1a", 0.1678, 0.4037, 0.0008], ["O", "1a", 0.2692, 0.9383, 0.0612], ["O", "1a", 0.3886, 0.16, 0.1095], ["O", "1a", 0.4683, 0.8281, 0.7641], ["O", "1a", 0.6423, 0.68, 0.4285], ["O", "1a", 0.7203, 0.9208, 0.9542], ["O", "1a", 0.7314, 0.7614, 0.6345], ["O", "1a", 0.8378, 0.6588, 0.9083], ["O", "1a", 0.8459, 0.0746, 0.1877], ["O", "1a", 0.846, 0.3601, 0.1977], ["O", "1a", 0.9113, 0.7071, 0.1647], ["O", "1a", 0.927, 0.4143, 0.4236], ["N", "1a", 0.5208, 0.6666, 0.2048], ["N", "1a", 0.5677, 0.3142, 0.4075], ["N", "1a", 0.6538, 0.4174, 0.6771], ["H", "1a", 0.0228, 0.1843, 0.4978], ["H", "1a", 0.0506, 0.404, 0.0667], ["H", "1a", 0.0554, 0.9781, 0.4959], ["H", "1a", 0.0898, 0.9534, 0.7064], ["H", "1a", 0.1311, 0.3713, 0.9296], ["H", "1a", 0.2348, 0.8397, 0.7901], ["H", "1a", 0.2453, 0.5796, 0.2402], ["H", "1a", 0.2945, 0.2496, 0.0619], ["H", "1a", 0.2993, 0.269, 0.3889], ["H", "1a", 0.3135, 0.6008, 0.3803], ["H", "1a", 0.3698, 0.3949, 0.5572], ["H", "1a", 0.3949, 0.1577, 0.5817], ["H", "1a", 0.4027, 0.5691, 0.6461], ["H", "1a", 0.4148, 0.4794, 0.816], ["H", "1a", 0.4166, 0.8579, 0.3095], ["H", "1a", 0.4298, 0.6867, 0.0282], ["H", "1a", 0.4708, 0.3058, 0.2414], ["H", "1a", 0.5045, 0.1744, 0.7494], ["H", "1a", 0.5806, 0.0353, 0.4025], ["H", "1a", 0.5885, 0.4982, 0.0769], ["H", "1a", 0.6188, 0.9257, 0.1867], ["H", "1a", 0.7142, 0.1638, 0.6354], ["H", "1a", 0.7086, 0.4301, 0.8583], ["H", "1a", 0.7172, 0.2053, 0.8457], ["H", "1a", 0.7617, 0.0935, 0.4594], ["H", "1a", 0.9484, 0.7407, 0.8531]], "relaxed_in": "r²SCAN+U+rVV10 (U = 2.7 eV on Mo)", "starting_structure": "a measured one from the Crystallography Open Database"}, "values": {"mean_charges_e": {"Na": 0.9, "Mo": 2.43, "C": 0.79, "O": -1.19, "N": -1.09, "H": 0.25}, "charges_of_unlike_sites_e": {"Mo1": 2.39, "Mo2": 2.48, "C1": 0.29, "C2": 1.71, "C3": 0.27, "C4": 0.29, "C5": 0.28, "C6": 0.29, "C7": 0.26, "C8": 1.73, "C9": 0.29, "C10": 0.29, "C11": 1.72, "C12": 0.25, "C13": 1.72, "C14": 1.73, "O1": -0.9, "O2": -1.23, "O3": -1.29, "O4": -1.25, "O5": -1.28, "O6": -1.25, "O7": -1.27, "O8": -1.25, "O9": -1.26, "O10": -1.05, "O11": -1.26, "O12": -1.23, "O13": -1.24, "O14": -1.26, "O15": -1.25, "O16": -0.89, "O17": -1.08, "H1": 0.62, "H2": 0.63, "H3": 0.62, "H4": 0.64, "H5": 0.63, "H6": 0.65, "H7": 0.07, "H8": 0.66, "H9": 0.08, "H10": 0.06, "H11": 0.06, "H12": 0.07, "H13": 0.08, "H14": 0.08, "H15": 0.09, "H16": 0.13, "H17": 0.06, "H18": 0.07, "H19": 0.07, "H20": 0.06, "H21": 0.14, "H22": 0.06, "H23": 0.09, "H24": 0.12, "H25": 0.09, "H26": 0.66}, "mean_basin_volumes_Å3": {"Na": 8.4, "Mo": 10.1, "C": 6.5, "O": 17.0, "N": 8.6, "H": 4.4}}, "ground_state": {"method": "r²SCAN+U+rVV10", "program": "our DFT code", "energy_above_hull_meV_per_atom": 161, "magnetic_order": "ferrimagnetic"}, "notes_on_the_results": {"notes": ["The basins leave out 2% of the cell, where the density is under 0.001 electrons per bohr³.", "The remaining notes are on the crystal's structure and ground state.", "Where a spin is spread over several atoms, as here, the gap in r²SCAN+U+rVV10 was mostly from a tenth to nearly all of HSE06's in our tests."]}, "run_times": {"this_property": ["Our DFT code, r²SCAN+U+rVV10 single point with Bader charges (63 atoms, 75 k-points, spin-polarised): 3.4 min on 16 vCPUs (AMD EPYC)."]}}